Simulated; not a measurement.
{"fragment": "Si", "formula": "Si", "covered_by": "Si*, 16 in the cell, or 14.3 a nm²", "face": "Mo(110)", "about": "Part of a network of reactions for the thermal atomic layer deposition of Mo on itself. The slab was cut from the crystal at rev-vdW-DF2's lattice (a = 3.149 Å), and is 6.7 Å thick, with its lowest 50% of atoms held. In rev-vdW-DF2's tests of this slab with Cl, CO and an adatom, a finer k-mesh than the energies' moved an energy of adsorption by up to 0.03 eV (1.5%), a wider cell (where the site was the same) by 0.02 eV (0.8%), and more held layers by 0.02 eV (0.9%), where the percentages are of those energies' mean size. ", "method": "Plane-wave PAW DFT in our DFT code. rev-vdW-DF2 made the structures and vibrations, from starts that learned potentials proposed, and r²SCAN+rVV10, optB88-vdW and RPBE are single points on those structures. optB88-vdW is close kin to rev-vdW-DF2, so their agreement shows little. RPBE has no dispersion, so it binds large fragments too weakly, to the slab and to each other. A star marks what is adsorbed. Energies are electronic, with no zero-point energy unless they say so. PET-MAD ran with D3 dispersion. The slab is Mo64, with its lowest 32 atoms held, in a cell of 1.12 nm² by 22.5 Å, with a dipole correction. Its k-mesh is 2×2 shifted for structures and 3×3 for energies, which are extrapolated from a Gaussian smearing of 0.2 eV. Each energy had a search for lower electronic states. rev-vdW-DF2's also tested for a magnet, and the other methods have spin only where it found one. In a bond or a structure the slab's atoms are marked (s) and the layer's (l), and z is from the slab's highest atom under the layer alone. Atoms count as bonded within 1.22 times the sum of their covalent radii plus 0.1 Å, and hollows of different stacking aren't told apart. Wavenumbers are with the slab held still, so by the reduced mass the stretch of a bond to one of its atoms is too low, by up to about half where that atom is much the lighter. The layer is held still too, so the stretch of a heavy atom's bond to one of its light atoms can be several times too low. The layer serves as the surface. Its atoms stay near their places in the lowest arrangement found in which all touch the slab, and none of the slab's moves by over about 1.8 Å. Each energy is taken against that layer alone. Whatever the equation names is added to the whole layer. Whether such a layer would form, or last at a process's temperature, isn't tested here.", "the_layer_alone_in_rev-vdW-DF2": {"copies_by_their_bonds": {"Si to 3 Mo": 9, "Si to 4 Mo": 5, "Si to 2 Mo": 2}, "contacts_of_bonding_length_between_copies": {"Si–Si": 26}}, "known_errors": ["Against 9 binding energies of H, O and small molecules on Ru, Rh and Ir, derived from measurements, the mean absolute error was 0.33 eV (29% of the mean size) in rev-vdW-DF2, 0.49 (43%) in r²SCAN+rVV10, 0.33 (29%) in optB88-vdW and 0.29 (25%) in RPBE. In rev-vdW-DF2, all of them were too strong. RPBE's error is mostly that of NH₃ and two alkanes, which it binds too weakly or not at all. In rev-vdW-DF2, 7 differences between them of over 0.2 eV (0.61 on average) were 25% off, and 100% had the right sign. So rev-vdW-DF2 missed our pass mark (0.2 eV and 25%, with differences under 50% off and 85% right in sign). Trends between faces are barely tested. No measured case had a halogen, a precursor or a large ligand, or was on Mo or a compound.", "No measured case had B, Si, P, a bare cluster or a C–C scission, and the error in an energy of formation grows with each atom.", "That check is of clean faces. Among spectators only two values were checked, water's binding among O on Ru and CO's barrier to burning among O on Rh (with 0.44 of a layer, against the measured 0.5), and the mean absolute error was 0.18 eV (20% of the mean size) in rev-vdW-DF2, 0.33 (37%) in r²SCAN+rVV10, 0.18 (21%) in optB88-vdW and 0.27 (30%) in RPBE. These are too few for a pass.", "A lower arrangement may exist. A fragment that is no step's reactant has seldom had such a start.", "Of 161 random states and tops on covered faces, a search twice as long from another seed found one lower by over 0.1 eV for 29 (18%), by 1.12 eV at most, and only a higher one for 25. It found one for 1 of the 2 that had none.", "In 14 random cases with no spin in the narrower cells, VASP's r²SCAN+rVV10 gave the saddles' heights over their two ends within 0.008 eV of this program's on average (1.0% of their mean size), and 0.04 eV at worst."], "search": "The learned potential PET-MAD relaxed 32 starts. Another learned potential relaxed the lowest again, with more starts. DFT relaxed 5 of the proposed structures.", "reaction": "SiH4(g) → Si* + 2 H2(g)", "its_energy_eV": {"covered": {"rev-vdW-DF2": -0.28, "r²SCAN+rVV10": -0.24, "optB88-vdW": -0.01, "RPBE": -0.02, "range": "0.27 eV, 196% of their mean size (0.27 eV without RPBE)", "signs": "too near zero to tell"}, "clean": {"rev-vdW-DF2": -1.16, "r²SCAN+rVV10": -1.19, "optB88-vdW": -1.05, "RPBE": -0.89}}, "rise_from_the_clean_face_eV": {"rev-vdW-DF2": 0.87, "r²SCAN+rVV10": 0.96, "optB88-vdW": 1.04, "RPBE": 0.87, "range": "0.17 eV, 18% of their mean size (0.17 eV without RPBE)", "signs": "agree"}, "in_rev-vdW-DF2": {"bonded": "Si to 3 Mo and 3 Si", "bonded_on_the_clean_face": "Si to 4 Mo", "bonds_to_the_slab_Å": {"Si1–Si(l)": [2.44, 2.44, 2.53], "Si1–Mo(s)": [2.64, 2.72, 2.8]}, "bader_charge_e": -0.16, "work_function_eV": {"the_layer_alone": 4.97, "with_it": 4.96}, "wavenumbers_cm-1": "158 226 302", "structure_Å": "Si1 0.00 0.00 2.01; Mo(s) -0.67 -1.60 -0.09; Mo(s) -1.61 0.95 -0.08; Mo(s) 1.12 0.97 -0.17; Si(l) -2.37 -0.59 1.99; Si(l) -0.82 2.40 1.97; Si(l) 2.44 0.04 1.97"}, "doubts": ["Some of these results are doubtful; see the notes after them."], "notes_on_the_results": {"doubts": ["Si* moves distant atoms of the slab or the layer by up to 1.56 Å, so its energy may include a change of the face itself."]}, "run_times": ["a search for a fragment's layers with the learned potential PET-MAD (89 atoms): 1,412 s on 16 vCPUs (AMD EPYC).", "anneals by molecular dynamics, and relaxations with a learned potential, and not DFT (80 atoms): 109 s on one shared H100.", "relaxations with a learned potential, and not DFT, 2 runs (80 to 81 atoms): 2 to 9 s each on one shared H100.", "rev-vdW-DF2 relaxation of a slab in our DFT code, 10 runs (80 to 81 atoms): 53 to 373 s each on 16 vCPUs (AMD EPYC, Intel Xeon).", "rev-vdW-DF2 single point on a slab in our DFT code, with a search for lower electronic states, 3 runs (80 to 81 atoms): 25 to 960 s each on 16 vCPUs (AMD EPYC, Intel Xeon).", "a search for a fragment's poses with the learned potential PET-MAD (81 atoms): 78 s on 16 vCPUs (Intel Xeon).", "r²SCAN+rVV10 single point on a slab in our DFT code, with a search for lower electronic states, 2 runs (80 to 81 atoms): 119 to 184 s each on 16 vCPUs (AMD EPYC).", "optB88-vdW single point on a slab in our DFT code, with a search for lower electronic states, 2 runs (80 to 81 atoms): 52 to 53 s each on 16 vCPUs (AMD EPYC).", "RPBE single point on a slab in our DFT code, with a search for lower electronic states, 2 runs (80 to 81 atoms): 41 to 43 s each on 16 vCPUs (AMD EPYC).", "rev-vdW-DF2 force constants of an adsorbate by finite differences in our DFT code (81 atoms): 104 s on 16 vCPUs (Intel Xeon)."]}